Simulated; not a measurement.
{"material": "Fm-3m ZrB₁₂(100) on Cmcm HfGe₂(010)", "family": "joints between two conductors", "design": {"substrate": "HfGe2", "film": "ZrB12", "fit": 1}, "method": "One abrupt interface between two stoichiometric slabs in vacuum, at 0 K, with the film strained to the substrate. Each crystal was relaxed beforehand in r²SCAN+rVV10 in VASP. The learned potential PET-MAD ranked its faces and endings, and with D3 chose the arrangement, and but for a ferromagnet set the film's thinning and inner displacements and each slab's far face, which DFT holds as they are. r²SCAN+rVV10 in our DFT code (PAW, 480 eV, dipole correction) relaxed up to 6 Å on each side of the interface, and the same atoms of each slab alone, for up to three pairs of endings. The values are those of the pair with the highest work of separation less what its two cuts cost in the potential.", "check_against_measurements": {"summary": "The works were compared with published values for 30 pairs. The 6 pairs of solid elements, whose values rest on estimated surface energies, were 0.27 J/m² off (root mean square), but the 24 of a metal on a carbide, nitride or boride, mostly measured as liquid drops and then raised by 28% (the median by which the solid metals' calculated surface energies exceed their liquids' measured surface tensions), were 1.3 J/m² too high on average, and their differences hardly beat predicting none (1.15 against 1.26 J/m²). The work functions of 41 faces, nearly all of elements, were 0.31 eV off, and 0.11 eV too low on average. Works between other compounds, and the distance, are unchecked. About a fifth of the library was added after this comparison: most of its magnets, ordered alloys and semimetals, every crystal of over 24 atoms, and those with Pr, Nd or a noble gas.", "properties": {"work of separation": {"bar": "missed, with an error in a change of 1.18 J/m², against a bar of 0.45 and 1.44 for predicting no change", "least_change_taken_as_resolved": "1.45 J/m²"}, "contact potential": {"bar": "missed, with an error in a change of 0.41 eV, against a bar of 0.30 and 0.82 for predicting no change", "least_change_taken_as_resolved": "0.45 eV"}}}, "known_limit": "Where a line on other endings gives only their values, their warnings weren't printed. Such an ending may have a field, charge in its bands, next to no gap or rearranged atoms, as about half of those in a test of junctions did.", "warnings": ["Nothing tests whether the two crystals would react, or whether this interface could be grown. Other faces, endings or oxygen contents can give very different values."], "substrate": {"formula": "HfGe2", "space_group": "Cmcm", "lattice_lengths_A": [3.78, 14.938, 3.733], "face": "(010)", "cells_in_the_ending": 1, "outer_planes_before_relaxing": "Hf, Ge at 0.7 Å, Ge at 2.5 Å", "bare_work_function_eV": 3.87}, "film": {"formula": "ZrB12", "space_group": "Fm-3m", "lattice_lengths_A": [7.388, 7.388, 7.388], "face": "(100)", "cells_in_the_ending": 1, "outer_planes_before_relaxing": "B₄, B₄ at 1.2 Å, ZrB₄ at 2.4 Å", "bare_work_function_eV": 4.99}, "fit": "1 cell of ZrB₁₂(100) on 2 of HfGe₂(010), with [01-1] along [101], in 28.2 Å² and 63 atoms; the film is strained by +2.3% and +1.1% in the plane and −0.7% along its normal", "values": {"work_of_separation_J_per_m2": 3.25, "shortest_distance_across_A": 2.3, "contact_potential_eV": 1.12}, "standard_errors": {"work_of_separation_J_per_m2": 0.17, "contact_potential_eV": 0.41, "shortest_distance_across_A": 0.04}, "definitions": {"work_of_separation_J_per_m2": "The energy to part the interface into two relaxed slabs, with the film still strained.", "shortest_distance_across_A": "The shortest distance between an atom of the substrate and one of the film.", "contact_potential_eV": "The film's work function less the substrate's, on the bare faces that join.", "standard_errors": "Rough allowances for tied endings, a field in a slab or charge in r²SCAN's bands. They aren't statistical, and leave out the method's own error."}, "search": ["the learned potential PET-MAD, with D3's dispersion, relaxed 32 placings of 4 pairs of endings, and has a work of separation of 3.07 J/m² for this one", "HfGe₂ ends, before relaxing and in one cell of its face, in Hf, Ge at 0.7 Å, Ge at 2.5 Å", "ZrB₁₂ ends, before relaxing and in one cell of its face, in B₄, B₄ at 1.2 Å, ZrB₄ at 2.4 Å"], "other_endings": ["in the same DFT with ZrB₁₂ ending in ZrB₄, B₄ at 1.3 Å, B₄ at 2.4 Å, which ranks 0.27 J/m² behind: contact potential +0.30 eV and work of separation 2.92 J/m²", "in the same DFT with HfGe₂ ending in Ge₂, Hf at 2.2 Å, Ge at 2.9 Å and ZrB₁₂ ending in ZrB₄, B₄ at 1.3 Å, B₄ at 2.4 Å, which ranks 0.86 J/m² behind: contact potential −1.12 eV and work of separation 2.33 J/m²", "another pair of endings ties with the first, in this ranking or in the potential's alone, so its values could have come first"], "bonding": "shortest distance across 2.30 Å (B–Hf, the film's atom first); contacts within 1.17 times their covalent radii and 0.7 Å of both atoms' shortest: B–Hf 35.4 per nm² at 2.30–2.76 Å", "structure": {"cell_A": [[3.733, 3.78, 0.0], [-3.733, 3.78, 0.0], [0.0, 0.0, 38.4]], "symbols": "Ge Ge Hf Ge Ge Hf Ge Ge Hf Ge Ge Hf Ge Ge Hf Ge Ge Hf Ge Ge Hf Ge Ge Hf Zr B B B B B B B B B B B B Zr B B B B B B B B B B B B Zr B B B B B B B B B B B B", "substrate_atoms": 24, "positions_from_the_learned_potential_A": [[0.93, 1.9, 7.16], [2.8, 3.79, 7.18], [-0.93, 5.67, 9.47], [0.93, 3.78, 9.83], [-0.93, 3.78, 11.72], [0.93, 1.89, 12.42], [0.93, 3.78, 14.57], [-0.93, 5.67, 14.58], [2.81, 3.78, 16.7], [0.96, 1.85, 17.58], [-0.66, 6.12, 19.35], [-2.53, 4.29, 20.33], [0.93, 5.68, 7.16], [-0.93, 3.79, 7.18], [-0.93, 1.89, 9.47], [-2.8, 3.78, 9.83], [2.8, 3.78, 11.72], [0.93, 5.67, 12.42], [-2.8, 3.78, 14.57], [-0.93, 1.89, 14.58], [-0.94, 3.74, 16.74], [0.9, 5.66, 17.36], [-0.9, 2.1, 19.35], [0.96, 3.97, 19.58], [0.27, 4.08, 30.98], [-1.03, 1.62, 31.24], [-2.17, 2.76, 31.24], [2.7, 2.76, 31.24], [1.56, 1.61, 31.24], [-2.18, 4.08, 30.13], [2.71, 4.08, 30.13], [0.26, 6.55, 30.12], [0.27, 1.61, 30.12], [-1.01, 4.08, 28.86], [1.54, 4.08, 28.86], [0.26, 5.36, 28.87], [0.26, 2.8, 28.87], [0.27, 0.31, 27.71], [-1.01, 5.36, 27.63], [1.54, 2.8, 27.63], [-1.01, 2.79, 27.63], [1.54, 5.36, 27.63], [1.52, 4.08, 26.38], [-1.0, 4.08, 26.38], [0.27, 2.8, 26.38], [0.26, 5.36, 26.38], [2.72, 4.08, 25.12], [-2.23, 4.08, 25.2], [0.27, 1.59, 25.19], [0.26, 6.57, 25.19], [0.23, 4.08, 24.19], [-0.96, 1.64, 23.93], [-2.24, 2.78, 23.92], [-0.95, 6.52, 23.92], [1.51, 1.59, 23.93], [-2.03, 4.08, 22.77], [2.52, 4.09, 22.83], [0.25, 6.89, 22.48], [0.25, 1.29, 22.52], [-0.6, 4.08, 21.79], [1.11, 4.11, 21.88], [0.26, 5.57, 21.36], [0.3, 2.6, 21.39]], "relaxed_positions_A": [[0.93, 1.9, 7.16], [2.8, 3.79, 7.18], [-0.93, 5.67, 9.47], [0.93, 3.78, 9.83], [-0.93, 3.78, 11.72], [0.93, 1.89, 12.42], [0.93, 3.78, 14.57], [-0.93, 5.67, 14.58], [2.82, 3.79, 16.73], [0.97, 1.87, 17.47], [-0.78, 5.76, 19.46], [-2.57, 3.81, 20.27], [0.93, 5.68, 7.16], [-0.93, 3.79, 7.18], [-0.93, 1.89, 9.47], [-2.8, 3.78, 9.83], [2.8, 3.78, 11.72], [0.93, 5.67, 12.42], [-2.8, 3.78, 14.57], [-0.93, 1.89, 14.58], [-0.91, 3.76, 16.74], [0.93, 5.68, 17.47], [-0.81, 1.82, 19.35], [0.98, 3.77, 19.66], [0.48, 3.82, 31.08], [-0.82, 1.36, 31.33], [-1.95, 2.5, 31.33], [2.91, 2.5, 31.34], [1.78, 1.36, 31.33], [-1.96, 3.82, 30.23], [2.93, 3.82, 30.22], [0.48, 6.29, 30.22], [0.48, 1.35, 30.22], [-0.79, 3.82, 28.96], [1.75, 3.82, 28.96], [0.48, 5.1, 28.96], [0.48, 2.54, 28.96], [0.48, 0.05, 27.8], [-0.79, 5.1, 27.72], [1.75, 2.54, 27.72], [-0.79, 2.53, 27.72], [1.75, 5.1, 27.72], [1.74, 3.82, 26.48], [-0.78, 3.82, 26.48], [0.48, 2.54, 26.47], [0.48, 5.1, 26.48], [2.94, 3.82, 25.24], [-2.04, 3.82, 25.32], [0.48, 1.35, 25.27], [0.47, 6.29, 25.28], [0.41, 3.81, 24.22], [-0.76, 1.38, 24.04], [-2.02, 2.56, 24.02], [-0.76, 6.26, 24.03], [1.73, 1.3, 24.02], [-1.84, 3.82, 22.8], [2.72, 3.82, 22.94], [0.45, 6.61, 22.61], [0.45, 1.03, 22.62], [-0.44, 3.83, 21.79], [1.33, 3.83, 21.94], [0.49, 5.28, 21.53], [0.49, 2.37, 21.56]], "largest_force_eV_per_A": 0.052}, "run_times": ["structure search with the learned potential PET-MAD and D3 (63 atoms): 155 s on 16 vCPUs (AMD EPYC).", "r²SCAN+rVV10 relaxation of a slab in our DFT code, 7 runs (24 to 63 atoms): 39 to 351 s each on 16 vCPUs (AMD EPYC, Intel Xeon).", "r²SCAN+rVV10 single point of a slab in our DFT code, 7 runs (24 to 63 atoms): 21 to 366 s each on 16 vCPUs (AMD EPYC, Intel Xeon)."]}